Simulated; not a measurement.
{"formula": "Sr3Ag4Al2", "space_group": "C2/m", "property": "Bader charges", "method": {"name": "r²SCAN, with Bader's analysis of the density", "program": "our DFT code", "known_error": "In our tests on over 100 crystals, our DFT code's and VASP's mean charges of an element differed by 0.01 e in the median, and by about 0.3 e at most, in perchlorates, where our DFT code's match a calculation with all the electrons."}, "notes": ["Sites are numbered by element in the order of the structure's list, and are given only where an element's atoms differ by 0.05 e or more.", "A Bader charge is not an oxidation state: in a salt it's usually smaller, and in an alloy it also counts how the atoms share the space.", "Our own script averages the atoms' charges, and gives any maximum of the density on a bond between two like atoms of a non-metal or metalloid to those atoms.", "Electrons between the atoms, as in an electride, count as an atom's unless the density has a maximum there."], "structure": {"cell": {"a": 11.6, "b": 4.727, "c": 9.18, "beta": 111.24}, "sites": [["Sr", "2a", 0, 0, 0], ["Sr", "4i", 0.3696, 0, 0.3069], ["Ag", "4i", 0.1084, 0, 0.4199], ["Ag", "4i", 0.2757, 0, 0.9237], ["Al", "4i", 0.3306, 0, 0.6611]], "relaxed_in": "r²SCAN", "starting_structure": "a calculated one from the Alexandria database"}, "values": {"mean_charges_e": {"Sr": 1.36, "Ag": -1.25, "Al": 0.46}, "charges_of_unlike_sites_e": {"Sr1": 1.4, "Sr2": 1.34, "Ag1": -1.44, "Ag2": -1.06}, "mean_basin_volumes_Å3": {"Sr": 20.7, "Ag": 33.0, "Al": 20.1}}, "ground_state": {"method": "r²SCAN", "program": "our DFT code", "energy_above_hull_meV_per_atom": 36, "magnetic_order": "none"}, "run_times": {"this_property": ["Our DFT code, r²SCAN single point with Bader charges (9 atoms, 480 k-points): 13 s on 16 vCPUs (AMD EPYC)."]}}